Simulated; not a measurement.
{"formula": "SrV2O6", "space_group": "C2/m", "property": "point defect", "of": {"defect": "O vacancy", "site": ["O", "4i", 0.0244, 0, 0.6794]}, "method": {"name": "DD-RSH-CAM supercell at one k-point, with the atoms held where r²SCAN left them after a search in PBEsol, and corrected for its size", "program": "VASP 6.6.1, with our DFT code for the band gap and the permittivities, and pydefect 0.10.1 for the correction", "known_error": "Seven anion vacancies' levels were 0.2 eV from measured ones on average."}, "notes": ["VASP then ran DD-RSH-CAM on three of the defect's structures and on the perfect cell, with the atoms held. Those are the states that were stable in r²SCAN or might become so, and the hybrid hasn't tested any other charge. The valence-band top is the perfect cell's highest level, moved by r²SCAN's step from its k-point to the true top, and the gap of 5.3 eV is DD-RSH-CAM's by our DFT code. DD-RSH-CAM's share of exact exchange falls from 100% at short range to 22% at long range, which is the inverse of the crystal's electronic permittivity, and is half way between at 0.3 Å. Where a band edge is made of d levels whose shell isn't full, DD-RSH-CAM's gap can be far too wide: by 1 to 3 eV in the monoxides from MnO to NiO (Liu et al., 2020, J. Phys.: Condens. Matter 32, 015502). In our tests it is 0.7 eV too wide in TiO₂, whose shell is empty, and in LiCoO₂, whose cobalt has no moment, it is 6.5 eV where HSE06 gives 4.2.", "The remaining notes are on the crystal's structure and ground state.", "In our tests on thirteen oxides of pentavalent V, the gap in r²SCAN was from 13% narrower than the measured one to 30% wider, and more often wider."], "caution": "Some of these results are doubtful; see the notes after them.", "structure": {"cell": {"a": 9.298, "b": 3.635, "c": 7.397, "beta": 109.35}, "sites": [["Sr", "2a", 0, 0, 0], ["V", "4i", 0.1858, 0, 0.6307], ["O", "4i", 0.0244, 0, 0.6794], ["O", "4i", 0.3019, 0, 0.4355], ["O", "4i", 0.3184, 0, 0.8488]], "relaxed_in": "r²SCAN", "starting_structure": "a calculated one from the Alexandria database"}, "values": {"host_band_gap_eV": 5.3, "stable_charges": [2, 1, 0], "further_charges_may_be_stable": true, "transition_levels": [{"charges": "+2/+1", "above_valence_band_eV": 1.9, "below_conduction_band_eV": 3.4}, {"charges": "+1/0", "above_valence_band_eV": 5.18, "below_conduction_band_eV": 0.13}]}, "ground_state": {"method": "r²SCAN", "program": "our DFT code", "energy_above_hull_meV_per_atom": 33, "magnetic_order": "none"}, "notes_on_the_results": {"notes": ["The perfect crystal gains by a distortion that a defect or a carrier set off in another calculation, so it is probably unstable at 0 K, and these numbers are for the undistorted form.", "Charges from +2 to 0 were calculated, in a supercell of 72 atoms whose images lie 9.8 Å apart. There, at one mean-value k-point, away from Γ, VASP relaxed seven defect structures with PBEsol, and then, with r²SCAN, the best at each charge that the defect held. A relaxation stops, often at its first step in the second functional, once it is predicted to gain under 4 meV more in the first or 8 meV in the second, and that gain is counted. One that runs out of steps may have up to 50 meV left. The size correction (after Kumagai and Oba) uses a static permittivity of 9 to 32 by axis. Of three sites it is on the one that is lowest at a charge of +2, by 0.08 and 0.36 eV in PBEsol. Its other charges were started only there, and on another site its levels may differ.", "As the Fermi level rises through the gap, the defect's charge goes from +2 to +1, then 0. (+2/+1) lies 1.90 eV above the valence-band top and 3.40 eV below the conduction-band bottom. (+1/0) lies 5.18 eV above the valence-band top and 0.13 eV below the conduction-band bottom. No negative state was found to be stable in the gap.", "Counting from the valence-band top, the study from r²SCAN's energies, in HSE06's gap of 4.0 eV, has (+2/+1) at 2.16 eV; (+1/0) at 3.37 eV. That puts (+2/+1) 1.83 eV and (+1/0) 0.63 eV below HSE06's conduction-band bottom.", "At a charge of +2, its nearest V (at first 1.66 Å away) moves about 0.35 Å outwards. At a charge of +1, with one unpaired electron and 79% of the atoms' spin on one V, its nearest V (at first 1.66 Å away) moves about 0.15 Å outwards. At a charge of 0, its nearest V (at first 1.66 Å away) moves about 0.05 Å outwards.", "At a charge of 0, DD-RSH-CAM leaves a force of 2.7 eV/Å, net of any in the perfect cell, on an atom, so that state might gain up to some tenths of an eV by relaxing.", "No run was made at a negative charge, since the search stops where PBEsol shows no level of the defect's own for more electrons, so such a state isn't ruled out.", "The remaining notes are on the crystal's structure and ground state.", "The crystal lies 33 meV per atom above another structure of this formula, a measured one (COD 1540209) in space group Pnma."]}, "run_times": {"this_property": ["Our DFT code, r²SCAN DFPT permittivity and Born charges with their ground state (9 atoms, 120 k-points, further k-points of its own for the field's response): 13 s on 16 vCPUs (Intel Xeon).", "Our DFT code, RPA@r²SCAN dielectric matrix at one q-point with its ground state (9 atoms, 9 k-points, 1,058 empty bands, 150 eV screening cutoff): 19 s on 16 vCPUs (Intel Xeon).", "Our DFT code, DD-RSH-CAM single point (9 atoms, 100 k-points): 54 s on 16 vCPUs (Intel Xeon).", "Our DFT code, DD-RSH-CAM's screened stand-in single point with band energies (9 atoms, 100 k-points, bands at 2 k-points): 74 s on 16 vCPUs (Intel Xeon).", "Our DFT code, r²SCAN single point (9 atoms, 100 k-points): 10 s on 4 vCPUs (Intel Xeon).", "Our DFT code, HSE06 single point with band energies (9 atoms, 100 k-points, bands at 2 k-points): 44 s on 16 vCPUs (AMD EPYC).", "Our DFT code, r²SCAN single point with band energies (9 atoms, 192 k-points, bands at 4 k-points): 12 s on 4 vCPUs (Intel Xeon).", "Our DFT code, r²SCAN DFPT Γ-point phonons, permittivity and Born charges with their ground state (9 atoms, 120 k-points, further k-points of its own for the field's response): 17 s on 16 vCPUs (AMD EPYC).", "pydefect, finite-size charge corrections, 10 runs: 2 to 3 s each on 4 vCPUs, summing to 21 s.", "Its runs, timed or not, include those on the perfect crystal, and the semilocal search for the defect's structures."]}}